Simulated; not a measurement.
{"formula": "LaFeCoB2", "space_group": "I-4m2", "property": "electric field gradients and quadrupole couplings", "method": {"name": "r²SCAN", "program": "dft", "known_error": "In our tests on 74 crystals, 83 quadrupole couplings of various elements lay typically 10% from the measured ones, and within 25% four times in five, though small ones can be far off."}, "notes": ["The gradients are for atoms at rest. Vzz is the tensor's principal value of largest size. A coupling is the size of eQVzz/h, for the isotope's tabulated quadrupole moment Q (Stone, IAEA, INDC(NDS)-0833, 2021).", "The remaining notes are on the crystal's structure and ground state.", "r²SCAN puts the magnetic metals Cr, Fe and Co too low in energy beside many of their compounds, so one that has been made can seem unstable, most of all where that element is among its competing phases."], "caution": "Some of these results are doubtful; see the notes after them.", "structure": {"cell": {"a": 3.652, "c": 10.043}, "sites": [["La", "2a", 0, 0, 0], ["Fe", "2c", 0, 0.5, 0.25], ["Co", "2d", 0, 0.5, 0.75], ["B", "4e", 0, 0, 0.324]], "relaxed_in": "r²SCAN", "starting_structure": "a calculated one from the Open Quantum Materials Database"}, "values": {"sites": {"La": {"Vzz_1e21_V_per_m2": -26.2, "asymmetry": 0.0, "isotope": "139La", "quadrupole_coupling_size_MHz": 131, "highest_NQR_line_MHz": 28.0}, "Fe": {"Vzz_1e21_V_per_m2": 5.63, "asymmetry": 0.0}, "Co": {"Vzz_1e21_V_per_m2": 4.01, "asymmetry": 0.0, "isotope": "59Co", "quadrupole_coupling_size_MHz": 40.8, "highest_NQR_line_MHz": 8.74}, "B": {"Vzz_1e21_V_per_m2": 1.12, "asymmetry": 0.22, "Vzz_axis": "along c", "isotope": "11B", "quadrupole_coupling_size_MHz": 1.1, "highest_NQR_line_MHz": 0.556}}}, "ground_state": {"method": "r²SCAN", "program": "dft", "energy_above_hull_meV_per_atom": 67, "magnetic_order": "none"}, "notes_on_the_results": {"notes": ["By Löwdin's projections, B's p orbital along the axis of Vzz holds 0.82 electrons, and the two across it 0.91 each on average. These counts move charge from anions to cations, so they compare only between sites with like neighbours, and to about 0.03 electron. In our tests an imbalance of under 0.2 electron followed the gradient poorly.", "At La, Fe and Co, a coarser mesh of k-points may change the gradient by up to a quarter, or by 0.04 × 10²¹ V/m² where it is small."]}, "run_times": {"this_property": ["r²SCAN single point with electric field gradients, 2 runs (5 atoms): 23 s (3,087 k-points) and 43 s (6,561 k-points) on 4 vCPUs (AMD EPYC).", "r²SCAN single point (5 atoms, 1,600 k-points): 18 s on 4 vCPUs (AMD EPYC).", "Together these used 5.6 vCPU-minutes."]}}